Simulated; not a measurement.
{"material": "amorphous SiO₂/largely crystalline HfO₂ with an oxide layer of 50% Ca and 50% Pb", "family": "dipole layers between amorphous silica and largely crystalline hafnia", "design": {"dopant": "Ca", "codopant": "Pb", "share": 50}, "added_cations_1e14_per_cm2": {"Ca": 3.63, "Pb": 3.63}, "method": "Learned potentials made this structure. NEP89 quenched the two films, and PET-MAD relaxed them, and then, with every mass set to 25 u, melted the middle of the stack at 5000 K, held it at 3200 K for 4.5 ps, cooled it to 1400 K in 9 ps and then to 100 K, and relaxed it. r²SCAN at 500 eV (PAW, Γ point, dipole correction) then relaxed it for up to 12 steps, towards 0.12 eV/Å. Atoms tagged 0 stayed where the potentials put them, and those tagged 2 moved as one body. The undoped stacks' and crystalline oxides' values were calculated beforehand in the DFT code, with the same PAW files. A threshold shift is the vacuum step of a blank, which is the same stack with a layer of HfO₂, less this stack's.", "check_against_measurements": "This method missed its check: for six elements, differences between mean shifts were 0.32 V off, where 0.25 was allowed and predicting no change gives 0.44. That supports a large change's direction, and not its size. The other quantities are unchecked. No measured shift was compared for Ca. No measured shift was compared for Pb.", "limits": "There is no silicon channel, gate metal or fixed charge, and the layer was put at the interface by hand. The potentials have no explicit long-range electrostatics. PET-MAD's energies favour large dipoles more than r²SCAN's do, so it probably exaggerates differences between layers. The slab's free faces can set its gap. The melt's height is fixed by an assumed volume for each oxide, which the added thickness mostly repeats.", "note": "This is one small glass. Its step scatters from glass to glass by 0.6 to 1.2 V, depending on the layer, so only the mean of many is a prediction. A state's shares are as the DFT code divides it among the atoms, and another division would give other shares.", "zero_of_the_shifts": "The blank only adds HfO₂ to HfO₂, which should shift nothing, yet its vacuum step lies 0.26 ± 0.05 V from that of the stack with no layer, for an unknown cause. So the zero of these shifts is unsure by about that much, and those from the blank were mostly more negative than the measured ones.", "threshold_shift_of_all_cells_V": {"mean": -0.841, "standard_error": 0.073, "cells": 128, "mean_from_the_stack_with_no_layer": -0.576}, "r2SCAN": {"vacuum_step_hafnia_less_silica_eV": -0.481, "slab_gap_eV": 3.72, "highest_filled_state_shares": {"O": 0.94, "Si": 0.02, "Hf": 0.03, "Pb": 0.01, "Ca": 0.01}, "lowest_empty_state_shares": {"O": 0.41, "Si": 0.01, "Hf": 0.03, "Pb": 0.54, "Ca": 0.01}, "threshold_shift_V": -0.47, "largest_force_left_eV_per_angstrom": 0.046, "dopants": {"Ca": {"effective_coordination_number": 5.49, "oxygen_bond_angstrom": 2.366, "share_of_its_oxygens_on_Si": 0.15, "share_of_its_oxygens_on_Hf": 0.85}, "Pb": {"effective_coordination_number": 3.03, "oxygen_bond_angstrom": 2.285, "share_of_its_oxygens_on_Si": 0.45, "share_of_its_oxygens_on_Hf": 0.55}}, "Si_O_Si_bridges": 45, "oxygens_on_one_Si": 6, "O_O_bonds": 0}, "structure_from_the_learned_potentials": {"cell_angstrom": [10.5, 10.5, 29.0], "elements": "O O O O Si O O Si O O O Si O O Si O O Si O O O O O O O O O O Si O Si O Si O O Si O Si O O O O Si O Si O O Si O O Si Si Si O O Si O O O O O Si Si O Si Si O Si Si Si O O O O O O O O O O Hf Hf Hf Hf Hf O Hf O O Hf Hf O O O O O O O O Hf O O O Hf Hf O Hf O O Hf Hf O Hf O O Hf O O O O O O Hf O O Hf Hf Hf O O Hf Hf Hf O Hf O O O O O O O O O O Pb Ca Pb O O O Pb O O O Ca Ca Pb Ca O", "tags": "0100001010110000100011001011011001110111011010101010100011111110001101102121212122212111221212222211221212211112222121111221121121112222111112211111111111111111", "positions_angstrom": [[1.927, 1.31, 7.542], [6.482, 0.471, 11.854], [3.949, 4.829, 5.771], [0.362, 1.265, 5.421], [1.901, 1.433, 5.909], [4.692, 8.739, 5.287], [6.752, 2.282, 13.509], [2.369, 4.428, 5.901], [8.609, 8.525, 12.375], [0.579, 6.617, 7.345], [10.35, 8.625, 9.663], [5.713, 5.661, 11.429], [9.398, 4.539, 7.122], [5.057, 4.369, 7.972], [8.849, 8.543, 5.967], [2.846, 0.21, 5.395], [9.557, 0.032, 14.008], [0.757, 1.27, 8.658], [10.086, 7.746, 5.245], [2.122, 8.178, 5.766], [9.246, 0.508, 11.417], [9.602, 6.082, 12.294], [7.41, 8.107, 5.334], [7.438, 3.297, 8.347], [5.39, 2.76, 9.968], [5.612, 6.641, 6.58], [4.698, 7.834, 9.245], [2.545, 8.486, 10.658], [5.364, 5.053, 6.541], [0.776, 3.983, 11.756], [4.337, 3.13, 11.146], [6.166, 9.104, 7.405], [8.04, 3.655, 6.87], [2.932, 3.641, 10.478], [0.545, 5.088, 9.468], [8.804, 8.355, 9.208], [9.86, 1.13, 7.854], [9.595, 9.914, 12.539], [4.287, 1.893, 12.181], [0.635, 2.598, 9.54], [2.357, 2.89, 5.347], [7.779, 2.882, 16.592], [10.321, 4.727, 12.847], [6.804, 4.389, 6.06], [1.303, 3.86, 10.262], [1.598, 4.3, 7.356], [5.264, 8.84, 11.486], [5.981, 8.136, 6.097], [7.605, 9.367, 9.826], [1.528, 5.65, 5.146], [6.288, 9.866, 10.699], [9.491, 1.085, 6.267], [6.112, 3.893, 9.073], [8.904, 10.156, 5.815], [3.611, 9.394, 7.593], [0.962, 7.053, 5.828], [5.089, 4.289, 12.063], [8.43, 7.026, 10.103], [6.966, 6.337, 12.235], [1.296, 0.157, 9.717], [6.365, 5.187, 10.016], [5.591, 1.273, 13.036], [4.086, 7.968, 10.741], [8.875, 8.168, 7.541], [4.966, 9.235, 8.484], [0.256, 5.11, 7.86], [4.317, 6.51, 11.404], [8.419, 7.036, 11.747], [3.306, 9.262, 5.993], [1.079, 9.276, 10.535], [5.303, 10.427, 9.505], [8.444, 2.309, 6.047], [2.54, 6.562, 23.792], [5.662, 7.528, 18.928], [2.536, 1.313, 23.795], [4.247, 10.148, 18.34], [6.038, 9.002, 23.85], [9.555, 0.178, 20.205], [4.285, 1.352, 21.84], [0.48, 8.169, 18.813], [9.538, 5.191, 22.32], [4.288, 2.606, 23.424], [0.789, 7.854, 23.422], [9.324, 3.986, 17.427], [7.787, 7.855, 23.422], [9.255, 5.211, 15.869], [0.904, 6.337, 19.556], [2.328, 0.083, 20.169], [7.787, 1.355, 21.84], [0.788, 2.604, 23.423], [0.724, 1.512, 19.73], [2.539, 9.003, 23.854], [0.904, 5.12, 13.968], [0.79, 4.076, 22.034], [0.784, 1.354, 21.838], [2.538, 3.754, 23.852], [9.537, 6.559, 23.792], [7.785, 6.605, 21.838], [6.037, 5.377, 20.306], [2.345, 9.401, 18.466], [6.036, 6.561, 23.792], [9.538, 3.75, 23.846], [5.694, 4.674, 15.714], [2.54, 10.441, 22.325], [9.514, 9.52, 18.341], [6.038, 1.312, 23.795], [6.038, 5.191, 22.321], [0.286, 2.762, 16.675], [9.525, 5.725, 20.123], [7.629, 6.402, 19.618], [6.203, 9.431, 18.474], [7.788, 9.328, 22.034], [6.038, 10.441, 22.325], [9.539, 8.999, 23.846], [6.039, 3.753, 23.849], [7.815, 1.539, 19.752], [4.286, 6.602, 21.835], [4.952, 0.509, 14.286], [4.772, 2.117, 17.209], [2.231, 2.621, 18.988], [9.522, 9.581, 16.444], [4.288, 4.076, 22.035], [4.288, 7.853, 23.422], [7.629, 5.048, 18.162], [2.582, 9.784, 16.441], [7.788, 2.606, 23.423], [4.251, 0.441, 16.217], [6.051, 3.672, 17.488], [4.288, 9.326, 22.036], [5.969, 9.825, 16.496], [2.084, 3.393, 17.151], [4.274, 6.214, 19.664], [9.54, 10.441, 22.323], [0.792, 9.327, 22.036], [2.538, 5.191, 22.322], [7.788, 4.077, 22.033], [8.036, 8.227, 18.857], [7.826, 0.314, 18.147], [6.211, 0.096, 20.172], [2.852, 7.474, 18.879], [9.519, 2.661, 19.246], [9.538, 1.309, 23.795], [0.787, 6.602, 21.838], [2.502, 5.307, 20.25], [2.646, 4.958, 15.946], [0.517, 6.469, 15.733], [7.551, 4.161, 14.603], [4.425, 6.332, 16.27], [9.221, 3.638, 13.23], [0.703, 5.095, 17.954], [0.738, 0.273, 18.144], [8.255, 2.391, 11.53], [6.362, 2.754, 19.315], [4.436, 4.935, 18.119], [0.611, 9.374, 12.087], [4.313, 1.62, 19.586], [0.688, 0.492, 15.704], [2.834, 3.754, 14.054], [7.85, 0.403, 15.652], [2.63, 2.038, 15.681]]}, "structure_after_r2SCAN": {"cell_angstrom": [10.5, 10.5, 29.0], "elements": "O O O O Si O O Si O O O Si O O Si O O Si O O O O O O O O O O Si O Si O Si O O Si O Si O O O O Si O Si O O Si O O Si Si Si O O Si O O O O O Si Si O Si Si O Si Si Si O O O O O O O O O O Hf Hf Hf Hf Hf O Hf O O Hf Hf O O O O O O O O Hf O O O Hf Hf O Hf O O Hf Hf O Hf O O Hf O O O O O O Hf O O Hf Hf Hf O O Hf Hf Hf O Hf O O O O O O O O O O Pb Ca Pb O O O Pb O O O Ca Ca Pb Ca O", "tags": "0100001010110000100011001011011001110111011010101010100011111110001101102121212122212111221212222211221212211112222121111221121121112222111112211111111111111111", "positions_angstrom": [[1.927, 1.31, 7.542], [6.408, 0.378, 11.921], [3.949, 4.829, 5.771], [0.362, 1.265, 5.421], [1.901, 1.433, 5.909], [4.692, 8.739, 5.287], [6.662, 2.177, 13.566], [2.369, 4.428, 5.901], [8.58, 8.481, 12.351], [0.579, 6.617, 7.345], [10.312, 8.63, 9.663], [5.674, 5.624, 11.424], [9.398, 4.539, 7.122], [5.057, 4.369, 7.972], [8.849, 8.543, 5.967], [2.846, 0.21, 5.395], [9.472, -0.088, 14.063], [0.757, 1.27, 8.658], [10.086, 7.746, 5.245], [2.122, 8.178, 5.766], [9.174, 0.498, 11.484], [9.538, 6.029, 12.313], [7.41, 8.107, 5.334], [7.438, 3.297, 8.347], [5.324, 2.747, 9.965], [5.612, 6.641, 6.58], [4.68, 7.826, 9.225], [2.498, 8.452, 10.64], [5.364, 5.053, 6.541], [0.634, 3.922, 11.762], [4.299, 3.104, 11.183], [6.166, 9.104, 7.405], [8.04, 3.655, 6.87], [2.877, 3.632, 10.562], [0.547, 5.081, 9.467], [8.776, 8.332, 9.218], [9.86, 1.13, 7.854], [9.541, 9.872, 12.567], [4.245, 1.842, 12.191], [0.631, 2.594, 9.532], [2.357, 2.89, 5.347], [7.595, 2.625, 16.707], [10.212, 4.657, 12.887], [6.804, 4.389, 6.06], [1.254, 3.847, 10.304], [1.598, 4.3, 7.356], [5.194, 8.785, 11.485], [5.981, 8.136, 6.097], [7.559, 9.314, 9.854], [1.528, 5.65, 5.146], [6.24, 9.812, 10.731], [9.491, 1.085, 6.267], [6.092, 3.86, 9.079], [8.904, 10.156, 5.815], [3.611, 9.394, 7.593], [0.962, 7.053, 5.828], [5.075, 4.254, 12.086], [8.432, 6.981, 10.087], [6.904, 6.358, 12.202], [1.274, 0.145, 9.712], [6.356, 5.144, 10.028], [5.497, 1.181, 13.091], [4.034, 7.92, 10.714], [8.875, 8.168, 7.541], [4.966, 9.235, 8.484], [0.256, 5.11, 7.86], [4.267, 6.45, 11.344], [8.383, 6.992, 11.737], [3.306, 9.262, 5.993], [1.042, 9.269, 10.537], [5.288, 10.409, 9.526], [8.444, 2.309, 6.047], [2.308, 6.245, 23.877], [5.438, 7.256, 19.034], [2.304, 0.996, 23.88], [4.034, 9.883, 18.394], [5.806, 8.685, 23.936], [9.333, -0.144, 20.277], [4.053, 1.035, 21.926], [0.255, 7.854, 18.827], [9.307, 4.874, 22.406], [4.057, 2.289, 23.51], [0.558, 7.537, 23.507], [9.129, 3.714, 17.599], [7.555, 7.538, 23.507], [9.111, 4.95, 16.038], [0.687, 6.062, 19.667], [2.099, -0.243, 20.245], [7.556, 1.038, 21.925], [0.557, 2.287, 23.508], [0.505, 1.19, 19.818], [2.307, 8.686, 23.939], [0.782, 4.988, 14.035], [0.558, 3.759, 22.119], [0.552, 1.037, 21.924], [2.307, 3.437, 23.937], [9.305, 6.242, 23.878], [7.554, 6.288, 21.923], [5.81, 5.086, 20.39], [2.137, 9.116, 18.518], [5.805, 6.244, 23.877], [9.307, 3.433, 23.931], [5.504, 4.404, 15.807], [2.309, 10.124, 22.411], [9.296, 9.218, 18.392], [5.806, 0.996, 23.88], [5.806, 4.874, 22.406], [0.073, 2.472, 16.819], [9.3, 5.431, 20.189], [7.394, 6.127, 19.712], [5.987, 9.148, 18.532], [7.556, 9.011, 22.12], [5.806, 10.124, 22.41], [9.307, 8.682, 23.931], [5.807, 3.436, 23.934], [7.598, 1.228, 19.842], [4.054, 6.286, 21.92], [4.829, 0.42, 14.334], [4.555, 1.852, 17.296], [2.021, 2.303, 19.089], [9.297, 9.32, 16.493], [4.056, 3.759, 22.12], [4.056, 7.536, 23.508], [7.406, 4.772, 18.262], [2.394, 9.533, 16.492], [7.557, 2.289, 23.508], [4.059, 0.193, 16.276], [5.846, 3.394, 17.588], [4.056, 9.009, 22.121], [5.76, 9.581, 16.544], [1.865, 3.127, 17.282], [4.05, 5.933, 19.765], [9.308, 10.124, 22.408], [0.56, 9.01, 22.121], [2.307, 4.874, 22.407], [7.556, 3.76, 22.118], [7.809, 7.929, 18.884], [7.609, 0.029, 18.215], [5.992, -0.22, 20.244], [2.627, 7.204, 18.995], [9.3, 2.361, 19.373], [9.307, 0.992, 23.88], [0.556, 6.285, 21.923], [2.283, 5.017, 20.338], [2.441, 4.696, 16.079], [0.37, 6.214, 15.904], [7.439, 3.964, 14.764], [4.238, 6.069, 16.375], [9.07, 3.606, 13.26], [0.526, 4.777, 18.091], [0.523, -0.029, 18.214], [8.136, 2.359, 11.588], [6.153, 2.453, 19.404], [4.23, 4.658, 18.21], [0.567, 9.377, 12.082], [4.102, 1.322, 19.686], [0.503, 0.254, 15.8], [2.674, 3.512, 14.191], [7.664, 0.18, 15.742], [2.416, 1.806, 15.761]]}, "run_times": ["melt and quench of 2 cells with the learned potential PET-MAD, 64 runs (160 atoms): 2,418 to 5,605 s each on 4 vCPUs (AMD EPYC, Intel Xeon).", "r²SCAN relaxation, 128 runs (160 atoms): 101 to 1,026 s each on 16 vCPUs (AMD EPYC, Intel Xeon).", "HSE06 single point, 4 runs (160 atoms): 413 to 654 s each on 16 vCPUs (AMD EPYC)."]}